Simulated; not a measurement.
{"material": "amorphous Zn₇₆Sn₁₈Ga₆ oxide", "nominal_atomic_percent": {"Ga": 2.71, "O": 54.75, "Sn": 8.14, "Zn": 34.39}, "how_its_cells_were_made": "The learned potential PET-MAD-S 1.6 cooled 6 melts of about 100 atoms (starting temperature 2400 to 3500 K) at 53 to 78 K/ps, with its pressure corrected to DFT's, to 45% of their starting temperature, and then to 300 K in a few ps. VASP, in r²SCAN+rVV10 without spin, then relaxed each glass's atoms and volume at 0 K. Springs kept the hot anions from pairing. So fast a quench leaves more disorder than a real glass has, and the composition may really crystallise or unmix.", "cell": "Number 1 of 6. One cell's values scatter about the glass's.", "atoms_in_the_cell": {"Ga": 2, "O": 53, "Sn": 8, "Zn": 34}, "structure": {"method": "A learned potential's quench, last relaxed in r²SCAN+rVV10 by our DFT code.", "cubic_cell_side_angstrom": 10.701, "positions_angstrom": {"Ga": [[8.16, 6.8, 6.16], [3.91, 8.74, 1.55]], "O": [[6.33, 4.91, 7.9], [8.69, 8.35, 5.32], [6.64, 6.21, 5.31], [1.89, 1.65, 10.62], [3.26, 7.0, 1.55], [0.34, 0.04, 5.5], [1.02, 8.53, 0.86], [6.77, 3.64, 1.45], [9.4, 2.08, 10.62], [1.82, 5.0, 3.8], [10.46, 2.71, 5.25], [3.54, 4.23, 9.11], [3.57, 1.59, 7.52], [9.6, 3.62, 2.39], [3.21, 9.98, 5.72], [0.09, 0.47, 2.59], [5.65, 8.71, 2.1], [10.3, 7.7, 9.36], [9.05, 5.94, 7.61], [6.16, 2.21, 6.62], [2.0, 4.66, 1.08], [7.8, 7.77, 10.51], [5.65, 2.58, 9.41], [2.83, 9.95, 2.46], [0.83, 7.64, 6.67], [7.14, 0.44, 0.19], [0.79, 1.62, 7.61], [2.58, 1.9, 4.47], [5.42, 0.32, 4.72], [4.16, 4.47, 6.24], [8.16, 4.83, 10.16], [0.81, 7.97, 4.01], [8.83, 10.61, 7.89], [7.45, 1.08, 2.82], [8.42, 0.58, 5.18], [2.29, 9.74, 8.45], [7.05, 7.63, 7.57], [5.64, 10.15, 8.13], [9.05, 2.91, 7.5], [7.42, 3.58, 4.68], [2.04, 6.66, 9.43], [10.11, 10.11, 10.5], [10.25, 6.32, 1.23], [4.64, 4.27, 3.34], [7.45, 6.21, 2.48], [9.06, 8.89, 2.4], [4.05, 9.71, 10.66], [4.06, 7.43, 7.66], [9.54, 5.84, 4.71], [5.66, 6.15, 10.25], [1.14, 5.14, 6.63], [0.4, 4.37, 9.1], [4.64, 1.13, 2.01]], "Sn": [[9.72, 1.17, 6.6], [0.79, 6.26, 5.0], [4.71, 3.26, 7.75], [9.59, 8.26, 0.56], [0.36, 6.24, 8.21], [1.47, 6.6, 0.63], [6.82, 1.65, 4.73], [7.45, 6.35, 9.05]], "Zn": [[8.67, 0.44, 9.71], [8.56, 7.4, 3.55], [3.69, 0.27, 3.87], [10.49, 8.95, 5.49], [6.22, 10.53, 1.81], [2.23, 0.96, 8.81], [7.47, 3.76, 6.79], [8.56, 5.0, 1.4], [9.29, 3.91, 4.3], [3.39, 5.36, 2.48], [5.85, 0.72, 9.54], [6.16, 4.15, 10.38], [9.36, 3.52, 9.36], [0.85, 9.21, 9.48], [7.99, 2.14, 1.25], [4.78, 0.22, 6.57], [0.15, 1.05, 0.72], [7.39, 9.47, 7.52], [2.1, 0.82, 6.19], [0.6, 4.3, 2.34], [3.2, 0.61, 0.88], [3.93, 6.11, 9.15], [0.99, 9.35, 2.69], [5.22, 2.85, 2.16], [3.25, 3.67, 4.8], [6.41, 7.23, 1.13], [8.98, 10.62, 3.32], [1.99, 3.62, 10.04], [0.72, 1.56, 4.01], [2.6, 8.55, 6.79], [4.19, 9.01, 8.88], [6.42, 5.1, 3.76], [0.46, 3.46, 7.11], [5.22, 6.19, 6.61]]}}, "density": {"method": "The volume that VASP's r²SCAN+rVV10 gave after the learned potential's quench.", "known_error": "It was 4% from the measured density (root mean square) in 45 oxide glasses and dense films.", "g_per_cm3": 5.64}, "thermal_conductivity": {"method": "Calculated by the harmonic theory of Allen and Feldman, in r²SCAN+rVV10 without spin, by our plane-wave PAW DFT code. That relaxed the cell's atoms again at its volume, to 0.003 eV/Å, and found its force constants by perturbation theory, at 500 eV and Γ. They were interpolated to 4×4×4 wavevectors, with the long-ranged forces of the Born charges. A mode's diffusivity sums its couplings to the others by the heat flux, and we gave that sum's delta function a Gaussian's standard deviation of 0.97 meV, which is four spacings of the lower half of the modes. The modes have Bose–Einstein statistics, and the structure is frozen at every temperature. Anharmonicity, the long free paths of sound waves, any electrons' heat and a film's interfaces are left out.", "known_error": "It usually reads low, and it failed its check on films. For about 55 bulk oxide glasses at room temperature, it gave a median 0.8 of the measured value, and 0.65 to 1.1 for eight in ten. About a quarter of those were measured as diffusivities, which we multiplied by our own heat capacities. For 19 oxide and nitride films the median was 0.8 too, but that range was 0.5 to 1.6, and it predicted the changes between one laboratory's films no better than assuming none. In–Zn and In–Ga–Zn oxides read 0.45 to 0.75, and no oxide of Hf or Zr could be checked. Other temperatures are nearly unchecked, and the cold values can be much lower still, as Si₃N₄'s was at 100 K.", "at_300_k_w_per_m_k": 0.703, "along_x_y_and_z_at_300_k_w_per_m_k": [0.67, 0.709, 0.729], "by_temperature_w_per_m_k": {"100 K": 0.425, "150 K": 0.539, "200 K": 0.615, "250 K": 0.667, "300 K": 0.703, "400 K": 0.746, "500 K": 0.769, "600 K": 0.783}}, "dielectric_response": {"method": "Perturbation theory in r²SCAN+rVV10 by our DFT code, on a shifted 2×2×2 mesh, with the ions' part from the harmonic modes at Γ. One soft mode can dominate that part in a cell.", "known_error": "These weren't themselves checked against measurements. In 356 oxide cells both constants were a median 2% above those of a method in VASP, whose static constant erred by about 25% against measured oxides. That one was 1.6 to 1.8 times too high for five of nine films with much La or Zr, and only 0.4 to 0.6 of the four highest measured constants, those of Nb₂O₅, SrTa₂O₆, LaLuO₃ and a bismuth borate.", "electronic_dielectric_constant": 4.12, "static_dielectric_constant": 13.7, "mean_born_charges_e": {"Ga": 2.82, "O": -2.02, "Sn": 3.78, "Zn": 2.1}}, "run_times": ["r²SCAN+rVV10 relaxation, perturbation theory with a field and Allen–Feldman sums in our DFT code (97 atoms): 590 s on 16 vCPUs (AMD EPYC)."]}